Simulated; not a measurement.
{"formula": "Y2Au3Al5", "space_group": "Ibam", "property": "Bader charges", "method": {"name": "r²SCAN, with Bader's analysis of the density", "program": "our DFT code", "known_error": "In our tests on over 100 crystals, our DFT code's and VASP's mean charges of an element differed by 0.01 e in the median, and by about 0.3 e at most, in perchlorates, where our DFT code's match a calculation with all the electrons."}, "notes": ["Sites are numbered by element in the order of the structure's list, and are given only where an element's atoms differ by 0.05 e or more.", "A Bader charge is not an oxidation state: in a salt it's usually smaller, and in an alloy it also counts how the atoms share the space.", "Our own script averages the atoms' charges, and gives any maximum of the density on a bond between two like atoms of a non-metal or metalloid to those atoms.", "Electrons between the atoms, as in an electride, count as an atom's unless the density has a maximum there.", "The values leave out spin–orbit coupling."], "structure": {"cell": {"a": 10.82, "b": 11.814, "c": 6.058}, "sites": [["Y", "8j", 0.2401, 0.3699, 0], ["Au", "4a", 0, 0, 0.25], ["Au", "8j", 0.1296, 0.6292, 0], ["Al", "4b", 0.5, 0, 0.25], ["Al", "8g", 0, 0.2428, 0.25], ["Al", "8j", 0.1447, 0.1131, 0]], "relaxed_in": "r²SCAN", "starting_structure": "a calculated one from the Open Quantum Materials Database"}, "values": {"mean_charges_e": {"Y": 1.72, "Au": -3.0, "Al": 1.12}, "charges_of_unlike_sites_e": {"Au1": -2.35, "Au2": -3.33, "Al1": 1.72, "Al2": 1.02, "Al3": 0.91}, "mean_basin_volumes_Å3": {"Y": 16.6, "Au": 34.1, "Al": 11.7}}, "ground_state": {"method": "r²SCAN", "program": "our DFT code", "energy_above_hull_meV_per_atom": 7, "magnetic_order": "none"}, "run_times": {"this_property": ["Our DFT code, r²SCAN single point with Bader charges (20 atoms, 256 k-points): 23 s on 16 vCPUs (AMD EPYC)."]}}